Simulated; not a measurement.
{"formula": "Bi4Ir6O19", "space_group": "I23", "property": "phonon spectrum", "method": {"name": "harmonic phonons by finite displacements in r²SCAN", "program": "The DFT code for the forces and phonopy 4.13 for the dynamical matrices, with our own scripts for the force constants, their interpolation and the sums", "known_error": "In our tests on crystals that r²SCAN makes magnetic metals, the highest optical frequency at Γ, without any longitudinal shift, was typically 4% from the measured one and at worst 19% (12 crystals), but it gave a stable ferromagnet (hcp Co) a large imaginary mode in two programs. Those tests had phonopy's usual interpolation, and not this one, which hasn't been tested against measurement. It's least sure for the softest sound waves, which it can make too stiff or too soft, and so for the displacements, above all in layers, chains or molecules."}, "notes": ["The force constants are from frozen waves at 5 distinct wavevectors, on a superlattice that is at least 15 Å across.", "Its magnetic state has less symmetry than its space group, as has any distortion that comes with it, which can split modes, and where it makes two kinds of one named point, the softer is listed.", "The electrons are smeared by 0.15 eV, which weakens any anomaly that comes from the Fermi surface.", "The sums over the modes are given whether or not the crystal survives to each temperature, and leave out anharmonicity, thermal expansion, the electrons' part and the spins' part.", "The forces are those of its calculated ferrimagnetic order at 0 K.", "The k-points can move a metal's low modes far: in our tests a denser mesh raised one by half in one metal, and made a large imaginary one real in another.", "The spectrum is that of this magnetic state, and weak moments that the real metal lacks could hide an instability.", "An instability that the Fermi surface causes between the calculated wavevectors could be missed, as could a weak one to a uniform strain.", "The Debye temperature is that of a Debye spectrum with the same mean frequency, and can lie far from the usual one, which rests on the sound waves.", "The vibrations are calculated without spin–orbit coupling, which can shift them with such heavy atoms.", "The remaining notes are on the crystal's structure and ground state.", "Without a U, r²SCAN can turn an insulating oxide or halide with moments into a metal.", "The magnetic orders were compared without spin–orbit coupling, which is strong on Ir, and can change which is lowest.", "r²SCAN can give a metal moments that are too large, or that the real one lacks, and can choose the wrong order."], "caution": "Some of these results are doubtful; see the notes after them.", "structure": {"cell": {"a": 8.994}, "sites": [["Bi", "8c", 0.1531, 0.1531, 0.1531], ["Ir", "12e", 0.1488, 0.5, 0], ["O", "2a", 0, 0, 0], ["O", "12d", 0.3256, 0, 0], ["O", "24f", 0.0116, 0.2834, 0.6662]], "relaxed_in": "r²SCAN", "starting_structure": "a calculated one from the Alexandria database"}, "values": {"has_imaginary_modes": false, "highest_frequency_cm-1": 752, "optical_frequencies_at_gamma_cm-1": [36, 37, 38, 42, 44, 44, 58, 59, 60, 71, 73, 105, 106, 108, 115, 136, 136, 137, 148, 148, 149, 158, 179, 180, 181, 186, 213, 221, 229, 233, 233, 265, 267, 268, 293, 296, 301, 322, 325, 328, 338, 338, 340, 340, 347, 363, 366, 369, 399, 401, 403, 413, 414, 421, 437, 442, 444, 448, 448, 458, 468, 472, 473, 482, 486, 489, 490, 494, 538, 538, 540, 543, 700, 700, 706, 707, 708, 708, 733, 736, 738, 745, 745, 750], "frequencies_at_zone_boundary_cm-1": {"N": [23, 30, 33, 36, 43, 46, 54, 59, 59, 64, 69, 72, 80, 92, 98, 107, 120, 127, 130, 138, 149, 151, 154, 165, 167, 178, 184, 188, 195, 211, 213, 226, 227, 260, 267, 280, 281, 290, 294, 306, 314, 317, 318, 330, 330, 336, 343, 352, 361, 363, 368, 371, 384, 399, 418, 420, 425, 434, 436, 444, 447, 449, 461, 469, 470, 475, 477, 483, 483, 494, 495, 523, 535, 540, 562, 695, 700, 704, 707, 712, 717, 733, 739, 744, 750, 751, 751], "H": [27, 28, 29, 31, 32, 35, 51, 53, 54, 76, 82, 82, 82, 83, 120, 121, 121, 121, 133, 134, 135, 152, 152, 153, 173, 184, 185, 185, 187, 235, 250, 252, 253, 254, 256, 259, 260, 272, 295, 296, 297, 324, 328, 332, 334, 336, 336, 345, 347, 348, 373, 387, 392, 395, 419, 420, 425, 436, 438, 440, 441, 446, 447, 456, 463, 463, 487, 488, 490, 491, 491, 528, 547, 548, 550, 700, 701, 706, 708, 708, 713, 731, 736, 739, 744, 747, 751]}, "dispersion_cm-1": {"(ζ, 0, 0)": {"ζ = 0": [0, 0, 0, 36, 37, 38, 42, 44, 44, 58, 59, 60, 71, 73, 105, 106, 108, 115, 136, 136, 137, 148, 148, 149, 158, 179, 180, 181, 186, 213, 221, 229, 233, 233, 265, 267, 268, 293, 296, 301, 322, 325, 328, 338, 338, 340, 340, 347, 363, 366, 369, 399, 401, 403, 413, 414, 421, 437, 442, 444, 448, 448, 458, 468, 472, 473, 482, 486, 489, 490, 494, 538, 538, 540, 543, 700, 700, 706, 707, 708, 708, 733, 735, 738, 745, 745, 750], "ζ = 1/2*": [23, 26, 30, 37, 37, 45, 55, 58, 62, 62, 65, 65, 73, 99, 102, 114, 120, 122, 133, 138, 140, 141, 153, 164, 166, 182, 184, 185, 200, 215, 222, 228, 243, 244, 258, 273, 273, 295, 299, 303, 305, 317, 329, 329, 333, 336, 346, 354, 356, 358, 371, 386, 391, 396, 413, 417, 427, 436, 438, 442, 444, 456, 460, 464, 469, 474, 477, 484, 485, 488, 491, 530, 533, 548, 554, 695, 700, 705, 710, 712, 712, 732, 739, 742, 743, 748, 751], "ζ = 1": [27, 28, 29, 31, 32, 35, 51, 53, 54, 76, 82, 82, 82, 83, 120, 121, 121, 121, 133, 134, 135, 152, 152, 153, 173, 184, 185, 185, 187, 235, 250, 252, 253, 254, 256, 259, 260, 272, 295, 296, 297, 324, 328, 332, 334, 336, 336, 345, 347, 348, 373, 387, 392, 395, 419, 420, 425, 436, 438, 440, 441, 446, 447, 456, 463, 463, 487, 488, 490, 491, 491, 528, 547, 548, 550, 700, 701, 706, 708, 708, 713, 731, 736, 739, 744, 747, 751]}, "(ζ, ζ, 0)": {"ζ = 0": [0, 0, 0, 36, 37, 38, 42, 44, 44, 58, 59, 60, 71, 73, 105, 106, 108, 115, 136, 136, 137, 148, 148, 149, 158, 179, 180, 181, 186, 213, 221, 229, 233, 233, 265, 267, 268, 293, 296, 301, 322, 325, 328, 338, 338, 340, 340, 347, 363, 366, 369, 399, 401, 403, 413, 414, 421, 437, 442, 444, 448, 448, 458, 468, 472, 473, 482, 486, 489, 490, 494, 538, 538, 540, 543, 700, 700, 706, 707, 708, 708, 733, 735, 738, 745, 745, 750], "ζ = 1/4*": [20, 29, 32, 37, 38, 40, 52, 56, 59, 59, 62, 69, 71, 77, 104, 108, 114, 125, 128, 138, 144, 147, 152, 156, 164, 174, 182, 187, 199, 209, 219, 225, 233, 243, 262, 272, 273, 293, 298, 306, 318, 320, 326, 330, 330, 340, 346, 351, 360, 364, 367, 383, 395, 401, 411, 420, 423, 439, 441, 442, 447, 452, 455, 468, 474, 476, 480, 482, 486, 487, 494, 528, 534, 542, 556, 696, 698, 706, 709, 710, 711, 736, 737, 742, 744, 747, 751], "ζ = 1/2": [23, 29, 33, 39, 42, 48, 53, 59, 63, 66, 67, 72, 80, 94, 98, 107, 120, 125, 127, 138, 149, 150, 153, 165, 170, 178, 183, 193, 198, 206, 214, 227, 229, 258, 264, 281, 285, 289, 299, 304, 310, 315, 318, 330, 333, 334, 346, 349, 362, 364, 370, 370, 388, 403, 413, 421, 423, 434, 439, 441, 447, 449, 461, 464, 471, 475, 480, 481, 486, 494, 495, 523, 535, 539, 563, 693, 697, 707, 710, 713, 713, 738, 740, 742, 746, 747, 751]}, "(ζ, ζ, ζ)": {"ζ = 0": [0, 0, 0, 36, 37, 38, 42, 44, 44, 58, 59, 60, 71, 73, 105, 106, 108, 115, 136, 136, 137, 148, 148, 149, 158, 179, 180, 181, 186, 213, 221, 229, 233, 233, 265, 267, 268, 293, 296, 301, 322, 325, 328, 338, 338, 340, 340, 347, 363, 366, 369, 399, 401, 403, 413, 414, 421, 437, 442, 444, 448, 448, 458, 468, 472, 473, 482, 486, 489, 490, 494, 538, 538, 540, 543, 700, 700, 706, 707, 708, 708, 733, 735, 738, 745, 745, 750], "ζ = 1/2*": [34, 34, 37, 44, 45, 45, 49, 55, 67, 67, 68, 86, 90, 104, 104, 105, 105, 124, 124, 126, 134, 163, 165, 172, 173, 174, 180, 198, 199, 200, 213, 213, 217, 282, 283, 283, 283, 298, 299, 302, 303, 315, 317, 317, 332, 345, 346, 348, 354, 363, 367, 368, 390, 403, 416, 418, 425, 438, 440, 443, 444, 448, 448, 470, 470, 474, 481, 486, 490, 491, 491, 530, 530, 531, 565, 694, 698, 705, 711, 712, 715, 739, 739, 744, 749, 751, 751], "ζ = 1": [27, 28, 29, 31, 32, 35, 51, 53, 54, 76, 82, 82, 82, 83, 120, 121, 121, 121, 133, 134, 135, 152, 152, 153, 173, 184, 185, 185, 187, 235, 250, 252, 253, 254, 256, 259, 260, 272, 295, 296, 297, 324, 328, 332, 334, 336, 336, 345, 347, 348, 373, 387, 392, 395, 419, 420, 425, 436, 438, 440, 441, 446, 447, 456, 463, 463, 487, 488, 490, 491, 491, 528, 547, 548, 550, 700, 701, 706, 708, 708, 713, 731, 736, 739, 744, 747, 751]}}, "density_of_states": {"bin_width_cm-1": 40, "percent_of_modes": [6, 9, 5, 7, 6, 5, 4, 6, 8, 5, 6, 9, 5, 4, 0, 0, 0, 7, 7]}, "mean_frequency_cm-1": 338, "mean_frequency_by_element_cm-1": {"Bi": 61, "Ir": 196, "O": 441}, "debye_temperature_of_the_mean_frequency_K": 648, "widest_gap_cm-1": 128, "branch_groups": [{"branches": 54, "range_cm-1": [0, 403], "kinetic_energy_percent": {"O": 48, "Ir": 30, "Bi": 22}}, {"branches": 17, "range_cm-1": [411, 497], "kinetic_energy_percent": {"O": 93}}, {"branches": 4, "range_cm-1": [523, 565], "kinetic_energy_percent": {"O": 92}}, {"branches": 6, "range_cm-1": [693, 717], "kinetic_energy_percent": {"O": 96}}, {"branches": 6, "range_cm-1": [731, 752], "kinetic_energy_percent": {"O": 98}}], "zero_point_energy_meV_per_atom": 62.8, "vibrational_free_energy_meV_per_atom": {"50 K": 62, "100 K": 59, "200 K": 47, "298 K": 26, "600 K": -73, "1000 K": -259}, "vibrational_entropy_J_per_K_mol_atoms": {"50 K": 3.4, "100 K": 7.9, "200 K": 16.3, "298 K": 23.4, "600 K": 38.5, "1000 K": 50.6}, "isochoric_heat_capacity_J_per_K_mol_atoms": {"50 K": 4.6, "100 K": 8.9, "200 K": 15.7, "298 K": 19.4, "600 K": 23.2, "1000 K": 24.3}, "isochoric_specific_heat_at_298_K_J_per_g_K": 0.245, "mean_on_site_force_constant_N_per_m": {"Bi": 76, "Ir": 622, "O": 212}, "rms_displacement_along_one_axis_at_298_K_Å": {"Bi": 0.135, "Ir": 0.057, "O": 0.084}, "rms_displacement_along_one_axis_at_0_K_Å": {"Bi": 0.041, "Ir": 0.025, "O": 0.055}}, "ground_state": {"method": "r²SCAN", "program": "dft", "energy_above_hull_meV_per_atom": 99, "magnetic_order": "ferrimagnetic", "kind_of_order_is_decided_in_this_method": false}, "notes_on_the_results": {"notes": ["For the interpolation, each force constant is shared among its pair's periodic images, with weights that fall as the seventh power of their distance, and the shares are then adjusted to meet Born and Huang's conditions of rotational invariance and zero stress. That leaves the modes at the superlattice's own wavevectors as they were calculated.", "The zone's boundary is listed only where a wave doubles the cell. The softest mode there has 93% of its kinetic energy on Bi. Bi moves furthest.", "It's calculated as a metal, without LO–TO splitting, so if the real crystal has a gap, the top of each band of modes may be too low.", "The dispersion's lines are in the reciprocal axes of the conventional cell, and run from Γ up to the wave that doubles the primitive cell. A point with * is interpolated, which is least sure for the lowest branches, and can make a real mode imaginary, or an imaginary one real. The moments make some equivalent directions unlike. Each line is only one of those, and its indices don't say which.", "The remaining notes are on the crystal's structure and ground state.", "Spin–orbit coupling takes the ground state's density of states at the Fermi level from 0.21 to 0.29 per eV per atom."]}, "run_times": {"this_property": ["r²SCAN single point, 204 runs (spin-polarised): from 83 s (29 atoms, 6×6×6 k-mesh) to 13 min (58 atoms, 108 k-points) on 16 vCPUs, summing to 22 h.", "phonopy, phonon spectrum and thermal properties from given force constants (29 atoms): 2 s on 4 vCPUs (AMD EPYC).", "phonopy, phonon spectrum and thermal properties from given force constants (29 atoms): 11 s on 1 vCPU (Intel Xeon).", "phonopy, phonon density of states from given force constants (29 atoms): 3 s on 1 vCPU (Intel Xeon).", "phonopy, phonon dispersion from given force constants (29 atoms): 1 s on 1 vCPU (Intel Xeon).", "Together these used 350 vCPU-hours."]}}